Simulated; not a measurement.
{"formula": "BiCuO(AsO4)", "space_group": "P-1", "property": "magnetic ground state among collinear orders", "method": {"name": "r²SCAN", "program": "dft", "known_error": "On insulators without a U in our tests, it told rightly whether a magnet has a net moment or is an antiferromagnet in 124 of 135, missed measured ordered moments by 0.4 μB on average, and gave an order to 9 of 22 that really have none. Its competing phases and elements may have used any of our builds. Put on one zero, their energies agreed within 0.13 meV per atom in nine of ten, but about one magnetic run in fifty ended in another state."}, "notes": ["The moments are spins alone, and a site's is that within a sphere whose radius is about 0.4 of its atom's shortest bond.", "A label such as O1 counts that element's sites, in the structure's order.", "The values with spin–orbit coupling rest on a further run, with no atom moved and the spins started along c. All the others leave it out.", "r²SCAN binds monovalent Cu in oxides too weakly against divalent Cu and the metal, by about 0.1 eV for each Cu atom in our test against measurement. So it makes Cu₂O unstable against CuO and Cu, though the real one is stable."], "caution": "Some of these results are doubtful; see the notes after them.", "values": {"magnetic_order": "antiferromagnetic", "kind_of_order_is_decided_in_this_method": true, "net_moment_μB_per_formula_unit": 0.0, "site_moments_μB": {"Cu": [0.69, -0.69], "O1": [0.03, -0.03], "O4": [0.06, -0.06]}, "with_spin_orbit": {"sizes_of_spin_moments_μB": {"Cu": 0.68}}, "without_it_on_the_same_k_points": {"sizes_of_spin_moments_μB": {"Cu": 0.69}}, "list_of_orders": [{"order": "the ground state's order (spins opposed in all of the Cu–Cu pairs at 3.02 Å, all at 4.94 Å, all at 5.13 Å, none at 5.14 Å and none at 5.28 Å)", "energy_meV_per_magnetic_atom": -5.0}, {"order": "spins opposed in all of the Cu–Cu pairs at 3.02 Å, none at 4.94 Å, none at 5.13 Å, none at 5.14 Å and none at 5.28 Å", "energy_meV_per_magnetic_atom": -4.9}, {"order": "spins opposed in all of the Cu–Cu pairs at 3.02 Å, all at 4.94 Å, all at 5.13 Å, none at 5.14 Å and all at 5.28 Å", "energy_meV_per_magnetic_atom": -4.6}, {"order": "spins opposed in all of the Cu–Cu pairs at 3.02 Å, none at 4.94 Å, none at 5.13 Å, none at 5.14 Å and all at 5.28 Å", "energy_meV_per_magnetic_atom": -4.4}, {"order": "parallel spins", "energy_meV_per_magnetic_atom": 0}]}, "structure": {"cell": {"a": 5.139, "b": 6.821, "c": 7.382, "alpha": 112.71, "beta": 98.39, "gamma": 105.97}, "sites": [["Bi", "2i", 0.0977, 0.027, 0.2592], ["Cu", "2i", 0.3317, 0.7448, 0.8778], ["As", "2i", 0.3486, 0.6064, 0.3064], ["O", "2i", 0.079, 0.37, 0.2671], ["O", "2i", 0.2339, 0.7222, 0.1607], ["O", "2i", 0.2767, 0.0422, 0.0193], ["O", "2i", 0.3655, 0.4489, 0.7489], ["O", "2i", 0.442, 0.7931, 0.5589]], "relaxed_in": "r²SCAN", "starting_structure": "a calculated one from the Open Quantum Materials Database"}, "ground_state": {"method": "r²SCAN", "program": "dft", "energy_above_hull_meV_per_atom": 35}, "notes_on_the_results": {"notes": ["By their coarse meshes of k-points, the list's energies can be several meV off.", "Spins are opposed in all of the Cu–Cu pairs at 3.05 Å. The spins form (001) layers 1.6 to 4.9 Å apart, two up and two down.", "This is the lowest state found from 17 collinear starts. The list's distances and energies, per Cu, are from rougher runs with fewer k-points, on the structure relaxed from parallel spins. With the two compared states relaxed and with the full k-points, this state lies 6.4 meV per Cu below parallel spins. The list leaves out further states, from −2.8 up.", "Without a U, the gap in r²SCAN of a compound with moments on an open d shell can be several times too narrow."]}}